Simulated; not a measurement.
{"material": "amorphous Ta₅₉Nb₄₁ oxide", "nominal_atomic_percent": {"Nb": 11.71, "O": 71.43, "Ta": 16.86}, "how_its_cells_were_made": "The learned potential PET-MAD-S 1.6 cooled 6 melts of about 98 atoms (starting temperature 4100 to 4300 K) at 89 to 95 K/ps, with its pressure corrected to DFT's, to 45% of their starting temperature, and then to 300 K in a few ps. VASP, in r²SCAN+rVV10 without spin, then relaxed each glass's atoms and volume at 0 K. Springs kept the hot anions from pairing. So fast a quench leaves more disorder than a real glass has, and the composition may really crystallise or unmix.", "cell": "Number 2 of 6. One cell's values scatter about the glass's.", "atoms_in_the_cell": {"Nb": 12, "O": 70, "Ta": 16}, "structure": {"method": "A learned potential's quench, last relaxed in r²SCAN+rVV10 by our DFT code.", "cubic_cell_side_angstrom": 11.393, "positions_angstrom": {"Nb": [[7.29, 2.45, 2.66], [1.56, 9.12, 4.82], [9.54, 8.17, 10.81], [1.87, 2.91, 8.12], [7.7, 9.16, 7.37], [0.66, 3.59, 4.48], [4.97, 4.72, 11.0], [7.61, 5.75, 1.23], [10.72, 1.21, 2.21], [3.06, 5.79, 3.97], [2.48, 10.9, 1.6], [9.85, 5.95, 3.97]], "O": [[9.53, 1.6, 6.78], [10.39, 11.16, 3.44], [4.95, 2.71, 10.73], [4.68, 0.17, 5.86], [7.96, 5.6, 4.56], [6.78, 9.81, 0.56], [10.52, 5.2, 8.03], [0.96, 7.27, 7.89], [2.1, 2.4, 9.91], [2.99, 1.51, 0.85], [3.33, 0.33, 3.19], [4.24, 10.9, 0.38], [11.2, 9.29, 5.32], [2.32, 6.85, 10.77], [6.33, 8.16, 4.27], [8.27, 6.84, 11.14], [4.42, 2.54, 5.05], [2.89, 5.53, 5.93], [9.17, 2.34, 2.67], [3.24, 4.23, 0.59], [10.82, 7.05, 9.86], [8.46, 3.5, 7.94], [7.08, 1.31, 1.04], [8.54, 9.65, 5.62], [5.85, 9.34, 6.59], [6.18, 0.32, 10.4], [9.33, 8.41, 8.17], [2.68, 6.52, 2.23], [2.39, 4.02, 3.74], [4.87, 5.93, 4.09], [3.87, 7.61, 7.65], [2.33, 9.19, 0.78], [10.37, 8.43, 0.88], [5.19, 1.96, 2.3], [0.3, 1.93, 3.88], [9.56, 0.51, 0.86], [0.15, 5.27, 3.57], [4.63, 5.43, 9.36], [9.21, 5.46, 2.14], [6.84, 4.58, 11.22], [4.6, 8.62, 2.07], [0.38, 2.66, 1.39], [4.28, 10.34, 8.87], [2.08, 4.93, 8.5], [2.06, 7.39, 4.59], [8.99, 9.99, 10.4], [7.45, 7.35, 6.63], [7.79, 11.06, 7.66], [5.52, 5.56, 6.6], [4.94, 6.18, 0.75], [1.07, 3.39, 6.28], [6.73, 9.04, 9.12], [5.82, 10.73, 3.34], [6.88, 4.22, 2.42], [0.75, 4.54, 10.83], [6.2, 1.93, 7.56], [0.79, 0.1, 1.35], [2.73, 1.36, 7.44], [9.89, 7.76, 3.52], [6.81, 1.7, 4.26], [10.17, 4.05, 5.27], [10.3, 6.7, 5.77], [3.83, 3.57, 7.56], [8.24, 9.71, 2.79], [2.68, 9.85, 6.17], [7.02, 7.26, 2.05], [1.76, 9.85, 3.2], [8.54, 1.29, 9.76], [11.39, 2.7, 8.4], [4.56, 8.27, 10.76]], "Ta": [[6.42, 9.08, 2.57], [1.07, 6.01, 9.77], [10.58, 7.02, 7.56], [8.03, 1.52, 7.95], [5.06, 1.28, 0.47], [9.58, 9.58, 4.1], [10.14, 3.44, 7.14], [8.11, 0.07, 11.15], [1.87, 3.05, 0.28], [3.9, 5.64, 7.49], [5.51, 9.76, 10.37], [6.52, 6.53, 5.21], [4.91, 0.84, 4.02], [3.46, 7.63, 0.9], [4.48, 1.9, 6.77], [4.17, 9.43, 7.26]]}}, "density": {"method": "The volume that VASP's r²SCAN+rVV10 gave after the learned potential's quench.", "known_error": "It was 4% from the measured density (root mean square) in 45 oxide glasses and dense films.", "g_per_cm3": 5.76}, "thermal_conductivity": {"method": "Calculated by the harmonic theory of Allen and Feldman, in r²SCAN+rVV10 without spin, by our plane-wave PAW DFT code. That relaxed the cell's atoms again at its volume, to 0.003 eV/Å, and found its force constants by perturbation theory, at 500 eV and Γ. They were interpolated to 4×4×4 wavevectors, with the long-ranged forces of the Born charges. A mode's diffusivity sums its couplings to the others by the heat flux, and we gave that sum's delta function a Gaussian's standard deviation of 1.1 meV, which is four spacings of the lower half of the modes. The modes have Bose–Einstein statistics, and the structure is frozen at every temperature. Anharmonicity, the long free paths of sound waves, any electrons' heat and a film's interfaces are left out.", "known_error": "It usually reads low, and it failed its check on films. For about 55 bulk oxide glasses at room temperature, it gave a median 0.8 of the measured value, and 0.65 to 1.1 for eight in ten. About a quarter of those were measured as diffusivities, which we multiplied by our own heat capacities. For 19 oxide and nitride films the median was 0.8 too, but that range was 0.5 to 1.6, and it predicted the changes between one laboratory's films no better than assuming none. In–Zn and In–Ga–Zn oxides read 0.45 to 0.75, and no oxide of Hf or Zr could be checked. Other temperatures are nearly unchecked, and the cold values can be much lower still, as Si₃N₄'s was at 100 K.", "cautions": ["Some of these results are doubtful; see the notes after them."], "at_300_k_w_per_m_k": 0.638, "along_x_y_and_z_at_300_k_w_per_m_k": [0.636, 0.645, 0.634], "by_temperature_w_per_m_k": {"100 K": 0.346, "150 K": 0.461, "200 K": 0.54, "250 K": 0.596, "300 K": 0.638, "400 K": 0.693, "500 K": 0.726, "600 K": 0.746}, "notes_on_the_results": {"cautions": ["In this cell, some interpolated modes away from Γ are imaginary, and are left out."]}}, "dielectric_response": {"method": "Perturbation theory in r²SCAN+rVV10 by our DFT code, on a shifted 2×2×2 mesh, with the ions' part from the harmonic modes at Γ. One soft mode can dominate that part in a cell.", "known_error": "These weren't themselves checked against measurements. In 356 oxide cells both constants were a median 2% above those of a method in VASP, whose static constant erred by about 25% against measured oxides. That one was 1.6 to 1.8 times too high for five of nine films with much La or Zr, and only 0.4 to 0.6 of the four highest measured constants, those of Nb₂O₅, SrTa₂O₆, LaLuO₃ and a bismuth borate.", "electronic_dielectric_constant": 4.2, "static_dielectric_constant": 26.0, "mean_born_charges_e": {"Nb": 6.29, "O": -2.51, "Ta": 6.25}}, "run_times": ["r²SCAN+rVV10 relaxation, perturbation theory with a field and Allen–Feldman sums in our DFT code (98 atoms): 690 s on 16 vCPUs (AMD EPYC)."]}